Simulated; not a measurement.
{"formula": "MnUO4", "space_group": "Imma", "property": "magnetic ordering temperature, exchange couplings and magnons", "method": {"name": "r²SCAN+U (U = 1.7 eV on Mn and 1 eV on uranium) fit to collinear orders' energies, with a classical Monte Carlo", "program": "The DFT code and UppASD 6.0.2", "known_error": "On oxides and fluorides with a U it was mostly too low, and came within a quarter of the measured ordering temperature for 7 of 9 in our first test but only 1 of 11 in a second, where it gave 0.1 to 2 times the measured one, and it was far too high for a ferromagnetic iodide."}, "notes": ["The couplings are from the energies of collinear orders, with the relaxed crystal held. 15 runs were made, in cells of up to 24 atoms. The k-meshes have 54 to 108 points.", "The Curie–Weiss temperature is much rougher than an ordering temperature, and can have the wrong sign where couplings compete.", "With the same couplings, quantum spins S would have mean-field and Curie–Weiss temperatures (S + 1)/S times as large as these classical ones.", "With a U the couplings and magnons may still be too strong. Classical spins order too low, which can hide that in the temperature.", "The values leave out spin–orbit coupling.", "The remaining notes are on the crystal's structure and ground state.", "In our tests on oxides of divalent Mn or Ni, the gap in r²SCAN with a U was mostly too narrow, by up to 1.8 eV.", "With spin–orbit coupling a gap in r²SCAN+U is usually too narrow, so it needn't be nearer the real one than the gap without.", "r²SCAN+U can choose the wrong magnetic order, or give one to a crystal that really has none."], "caution": "Some of these results are doubtful; see the notes after them.", "values": {"curie_temperature_K": null}, "structure": {"cell": {"a": 6.649, "b": 7.007, "c": 6.726}, "sites": [["Mn", "4a", 0, 0, 0], ["U", "4e", 0, 0.25, 0.4823], ["O", "8h", 0, 0.0137, 0.6907], ["O", "8i", 0.2063, 0.25, 0.0188]], "relaxed_in": "r²SCAN+U (U = 1.7 eV on Mn and 1 eV on uranium)", "starting_structure": "a measured one from the Crystallography Open Database"}, "measured": ["The measured magnetic order of its Mn atoms is antiferromagnetic, at low temperature (Bertaut et al., Journal de Physique et le Radium, 1962).", "The measured Néel temperature of its Mn atoms is 12 K (Bertaut et al., Journal de Physique et le Radium, 1962).", "A real order can be non-collinear, or repeat over a longer distance than any of the few arrangements that are calculated."], "ground_state": {"method": "r²SCAN+U", "program": "dft", "energy_above_hull_meV_per_atom": 17, "magnetic_order": "ferromagnetic"}, "notes_on_the_results": {"notes": ["The fit is too poor for any of the figures below to be given as a value. Such a misfit comes from couplings of more than two spins, from orbitals that are filled differently in different orders, or from longer couplings than could be fitted.", "They are fitted to E = −Σ J e·e over pairs of unit vectors, so a positive J favours parallel spins. There are 7 couplings, out to 7.0 Å, which take in those of longer bonds. Of the couplings, 5 are too small to tell from none, and taken as none. The fit misses the energies by 2.3 meV per spin, where those energies span 17 meV per spin. The spins are Mn 5.0 μB, by the orders' net moments.", "The chief couplings in meV, each with the first atom's number of such neighbours: Mn–Mn +4.37 (2 at 3.50 Å), +1.61 (4 at 5.89 Å).", "All of one atom's couplings add up to: Mn +15.2 meV.", "In the model this order is stable against every small turn, so no spiral, canting or other order lies lower.", "In a classical Monte Carlo (UppASD) it orders at 41 K, against 59 K in mean field. The Curie–Weiss temperature is +59 K.", "Magnons, by UppASD's linear spin-wave theory without anisotropy: their band is 12 meV wide, and the stiffness D of ħω = Dq² is 20 meV Å², the geometric mean of three principal values that run from 14 to 37. That is an exchange stiffness A of 0.50 pJ/m."]}, "run_times": {"this_property": ["r²SCAN+U single point, 10 runs (24 atoms, spin-polarised): from 12 s (63 k-points) to 38 s (64 k-points) on 16 vCPUs (AMD EPYC), summing to 4.1 min.", "r²SCAN+U single point, 5 runs (spin-polarised): from 28 s (12 atoms, 108 k-points) to 67 s (24 atoms, 54 k-points) on 4 vCPUs (AMD EPYC), summing to 3.3 min.", "UppASD, classical Heisenberg Monte Carlo temperature scan with the model's ground state and spin waves (2 spins and 6 couplings per cell, supercells of some thousands of spins): 17 s on 16 vCPUs (AMD EPYC).", "Together these used 83 vCPU-minutes."]}}